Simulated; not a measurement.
{"formula": "In2Te3", "space_group": "Cc", "property": "surface energy and band edges", "of": {"face": "(2 0 1)", "terminations": ["half a plane of Te, with Te at 0.16 Å and In at 0.49 Å beneath it as cut", "half a plane of Te, with InTe at 0.70 Å beneath it as cut"]}, "method": {"name": "r²SCAN+rVV10 on a slab", "program": "dft"}, "notes": ["The cut leaves half of one plane on each side, and a face that ends in a whole plane can have very different values.", "The cut breaks 5.6 In–Te (2.73 to 2.86 Å) bonds per nm², for the two new faces together.", "The slab's two sides differ, so its energy and stress are their means, and any pair of numbers is in the order of the terminations.", "The slab is bare and stoichiometric. A learned potential (PET-OMat) chose its cut and starting positions, from which r²SCAN+rVV10 relaxed it, with its middle held.", "The values leave out spin–orbit coupling.", "The remaining notes are on the crystal's structure and ground state.", "Without spin–orbit coupling, a narrow gap in r²SCAN+rVV10 of a compound of Sb, Te, Hg or Tl can be too wide as well as too narrow.", "With spin–orbit coupling a gap in r²SCAN+rVV10 is usually too narrow, so it needn't be nearer the real one than the gap without."], "caution": "Some of these results are doubtful; see the notes after them.", "structure": {"cell": {"a": 13.137, "b": 7.614, "c": 8.373, "beta": 120.33}, "sites": [["In", "4a", 0, 0.0663, 0], ["In", "4a", 0.1612, 0.4068, 0.4978], ["Te", "4a", 0.0127, 0.4236, 0.1094], ["Te", "4a", 0.2194, 0.0806, 0.6531], ["Te", "4a", 0.3605, 0.3752, 0.1109]], "relaxed_in": "r²SCAN+rVV10", "starting_structure": "a calculated one from the Open Quantum Materials Database", "slab": {"atoms": 100, "thickness_A": 18.3, "surface_cell": {"a": 13.54, "b": 15.23, "gamma": 73.7}}}, "values": {"mean_surface_energy_J_per_m2": null, "ionisation_energy_eV": null, "electron_affinity_eV": null}, "ground_state": {"method": "r²SCAN+rVV10", "program": "dft", "energy_above_hull_meV_per_atom": 7, "magnetic_order": "none"}, "notes_on_the_results": {"notes": ["More than 3.5 Å below the face, neighbouring atoms move 0.6 Å against each other as the slab relaxes, so it may no longer be a piece of this crystal. So its figures are unreliable, and none is given as a value.", "The remaining notes are on the crystal's structure and ground state.", "The crystal lies 7 meV per atom above another structure of this formula, one from our own calculations in space group Cc too but with its atoms arranged differently."], "on_the_method": {"known_error": "None applies, since it gives no value."}}, "run_times": {"this_property": ["The learned potential PET-OMat, first guess at the structure, which DFT may not use (10 atoms): 9 s on 4 vCPUs (AMD EPYC).", "The learned potential PET-OMat, screening and relaxations of candidate slabs, 4 runs (at most 128 atoms): from 66 s (1 face) to 6.3 min (14 faces) on 16 vCPUs (AMD EPYC), summing to 10 min.", "r²SCAN+rVV10 single point, 33 runs: from 14 s (10 atoms, 120 k-points) to 8.5 min (100 atoms, 16 k-points, cell with vacuum) on 16 vCPUs (AMD EPYC), summing to 56 min.", "r²SCAN+rVV10 single point, 2 runs (10 atoms): 23 s (80 k-points) and 42 s (96 k-points) on 4 vCPUs (AMD EPYC).", "r²SCAN+rVV10 relaxation in a fixed cell, 12 runs (cell with vacuum): from 30 s (20 atoms, 9 k-points, 6 steps) to 8.9 min (100 atoms, 4 k-points, 11 steps) on 16 vCPUs (AMD EPYC), summing to 25 min.", "r²SCAN+rVV10 single point with band energies, 5 runs (cell with vacuum): from 2.4 min (30 atoms, 56 k-points, bands at 20 k-points) to 9.1 min (100 atoms, 6 k-points, bands at 14 k-points) on 16 vCPUs (AMD EPYC), summing to 21 min.", "r²SCAN+rVV10 single point with band energies, 2 runs (10 atoms, bands at 1 k-point): 15 s (48 k-points) and 21 s (60 k-points) on 4 vCPUs (AMD EPYC).", "HSE06 single point with band energies (10 atoms, 48 k-points, bands at 1 k-point): 32 s on 16 vCPUs (AMD EPYC).", "HSE06 single point, 3 runs (cell with vacuum): from 76 s (20 atoms, 9 k-points) to 2.4 min (40 atoms, 4 k-points) on 16 vCPUs (AMD EPYC), summing to 5.0 min.", "Together these used 31 vCPU-hours.", "These runs were for 6 cuts of its faces together."]}}